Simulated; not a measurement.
{"formula": "Na2As3", "space_group": "Fmmm", "property": "relaxed structure and formation energy", "method": {"name": "r²SCAN", "program": "dft", "known_error": "On compounds other than oxides and halides in our tests, it missed measured formation enthalpies by 0.06 eV per atom and volumes by 1.6% on average. Its competing phases and elements may have used any of our builds. Put on one zero, their energies agreed within 0.13 meV per atom in nine of ten, but about one magnetic run in fifty ended in another state."}, "notes": ["A learned potential took the relaxation's first steps, and DFT finished it. No distortion of lower symmetry was looked for, except any that an order of spins or orbitals brings, so the crystal may be unstable against one.", "The hull is built from a list of measured and predicted phases of these elements, in the same method. Most of those were relaxed by a learned potential and then loosely by DFT, which in a few left the potential's cell as it was.", "The states at the Fermi level are averaged over about 0.1 eV.", "A label such as Na1 counts that element's sites, in the structure's order.", "The formation energy is relative to bcc Na and black As (not its usual form).", "Our list of phases has no other structure of this formula, so none was compared."], "values": {"formation_energy_eV_per_atom": -0.401, "energy_above_hull_meV_per_atom": 36, "cohesive_energy_eV_per_atom": 2.55, "band_gap_eV": 0.0, "states_at_fermi_level_per_eV_per_atom": 0.06, "unenhanced_sommerfeld_coefficient_mJ_per_K2_per_mol_of_atoms": 0.14, "density_g_per_cm3": 3.66, "volume_Å3_per_atom": 24.56, "magnetic_order": "none", "dimensions_of_bonding": 3, "is_polar": false, "nearest_neighbours_Å": {"As–As": 2.4, "Na–As": 3.17}, "neighbours": {"Na1": "8 As (4 at 3.17 and 4 at 3.19 Å)", "Na2": "10 As (4 at 3.22, 2 at 3.23 and 4 at 3.24 Å)", "As1": "2 As at 2.41 Å (120° apart) and 6 Na (4 at 3.17 and 2 at 3.23 Å)", "As2": "2 As at 2.40 and 2.41 Å (120° apart) and 6 Na (2 at 3.19, 2 at 3.22 and 2 at 3.24 Å)"}, "shortest_distances_of_other_pairs_Å": {"Na–Na": 3.95}, "lowest_mixture_of_other_formulas": [{"formula": "NaAs", "space_group": "P2_1/c", "share_of_atoms": 0.5, "formation_energy_eV_per_atom": -0.516, "structure_is_from": "the Materials Project"}, {"formula": "Na3As7", "space_group": "P2_1/c", "share_of_atoms": 0.5, "formation_energy_eV_per_atom": -0.357, "structure_is_from": "the Materials Project"}], "energy_above_that_mixture_meV_per_atom": 36}, "structure": {"cell": {"a": 7.905, "b": 9.002, "c": 13.808}, "sites": [["Na", "8f", 0.25, 0.25, 0.25], ["Na", "8h", 0, 0.2409, 0], ["As", "8i", 0, 0, 0.1737], ["As", "16n", 0.2358, 0, 0.4132]], "relaxed_in": "r²SCAN", "before_relaxation": {"source": "a guess, made by putting other elements into another crystal's structure, and relaxing or resizing it with learned potentials", "space_group": "Fmmm", "cell": {"a": 8.055, "b": 8.666, "c": 14}, "sites": [["Na", "8f", 0.25, 0.25, 0.25], ["Na", "8h", 0, 0.2424, 0], ["As", "8i", 0, 0, 0.1724], ["As", "16n", 0.2415, 0, 0.4146]]}}, "notes_on_the_results": {"notes": ["Through its 8 As, Na1 shares faces with 6 Na, edges with 6 Na, and corners with 8 Na. Through its 10 As, Na2 shares faces with 8 Na, edges with 8 Na, and corners with 4 Na.", "The relaxed crystal is itself among the listed phases, one built by analogy with a form of Rb₂As₃.", "No moments survive from a start with parallel spins.", "It has no gap, as the valence and conduction bands overlap, by at least 0.22 eV."]}, "run_times": {"relaxation_and_ground_state": ["The learned potential PET-MAD, first guess at the structure, which DFT may not use (10 atoms): 13 s on 4 vCPUs (Intel Xeon).", "r²SCAN single point, 4 runs (10 atoms): from 6 s (147 k-points, light settings) to 17 s (147 k-points, spin-polarised, light settings) on 4 vCPUs (Intel Xeon), summing to 44 s.", "r²SCAN relaxation (10 atoms, 189 k-points, 5 steps): 8 s on 16 vCPUs (Intel Xeon).", "r²SCAN single point with band energies, 2 runs (10 atoms, 192 k-points): 12 s (bands at 508 k-points) and 21 s (bands at 193 k-points) on 16 vCPUs (Intel Xeon).", "r²SCAN single point with band energies (10 atoms, 192 k-points, bands at 26 k-points): 17 s on 4 vCPUs (Intel Xeon).", "Together these used 16 vCPU-minutes."]}}